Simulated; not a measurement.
{"formula": "HfVSi", "space_group": "P4/nmm", "property": "electron–phonon coupling and superconductivity", "method": {"name": "Harmonic phonons and their coupling to the electrons by linear response in PBEsol, with spin–orbit coupling, and then the isotropic Eliashberg equations, with an assumed μ* of 0.13, the conventional value (arXiv:cond-mat/9604124), which we take at the phonons' root mean square energy", "program": "dft", "known_error": "In our tests on 11 heavy superconductors it gave 0.4 to 3.4 times the measured transition temperatures, and typically 0.8 times."}, "notes": ["The mesh of phonons stands for a supercell 13 Å wide. The electrons' smearing of 0.4 eV, with which the phonons were calculated, can hide a weak charge-density wave. For the sums over the Fermi surface, the phonons and their coupling were interpolated onto a much denser mesh.", "A transition temperature of zero means that none was found down to 0.1 K.", "It's in PBEsol since the DFT code's linear response in r²SCAN doesn't take spin–orbit coupling."], "caution": "Some of these results are doubtful; see the notes after them.", "structure": {"origin_choice": 2, "cell": {"a": 3.645, "c": 7.151}, "sites": [["Hf", "2c", 0.25, 0.25, 0.3607], ["V", "2a", 0.75, 0.25, 0], ["Si", "2c", 0.25, 0.25, 0.753]], "relaxed_in": "r²SCAN", "starting_structure": "a calculated one from the Materials Project"}, "values": {"electron_phonon_coupling_lambda": 0.22, "lambda_by_the_element_that_moves": {"Hf": 0.07, "V": 0.1, "Si": 0.05}, "three_lowest_branches_share_of_lambda_percent": 22, "most_strongly_coupled_share_of_the_zone_that_gives_half_of_lambda_percent": 39, "superconducting_temperature_K": 0.0, "superconducting_temperature_at_other_mu_star_K": {"0.10": 0, "0.16": 0}, "superconducting_temperature_anisotropic_K": 0.0, "sommerfeld_coefficient_with_phonon_enhancement_mJ_per_K2_per_mol_of_formula_units": 3.6, "states_of_both_spins_at_fermi_level_per_eV_per_atom": 0.42, "plasma_energy_eV": 3.6, "root_mean_square_fermi_speed_1e6_m_per_s": 0.43, "coupling_weighted_logarithmic_mean_phonon_energy_meV": 23, "coupling_weighted_root_mean_square_phonon_energy_meV": 30, "lambda_times_mean_square_phonon_energy_meV2": 190, "phonon_energy_below_which_half_of_lambda_lies_meV": 27, "highest_phonon_energy_meV": 49}, "ground_state": {"method": "r²SCAN", "program": "dft", "energy_above_hull_meV_per_atom": 0, "magnetic_order": "none"}, "notes_on_the_results": {"notes": ["The values aren't for the structure given, but for the one to which it relaxes again in PBEsol without spin–orbit coupling, where its volume is 1.9% smaller.", "With an eighth of the points on the mesh for the Fermi surface, λ comes out within 1%. The full mesh's density of states is within 3% of the converged one. The phonons' own mesh wasn't refined. At q = (0, 0, 0.5), q = (0.5, 0, 0), q = (0.5, 0, 0.5) and q = (0.5, 0.5, 0) in the reciprocal axes of the cell that is given, where a distortion would double the primitive cell, the phonons are merely interpolated, so an instability there could be missed.", "The remaining notes are on the crystal's structure and ground state.", "Learned potentials relaxed some other structures of this formula and put them higher, and DFT didn't calculate them, so one may still be lower."]}, "run_times": {"this_property": ["PBEsol single point, 2 runs (6 atoms): 9 s (100 k-points) and 15 s (968 k-points) on 4 vCPUs (AMD EPYC).", "PBEsol relaxation (6 atoms, 384 k-points, 6 steps): 16 s on 4 vCPUs (AMD EPYC).", "PBEsol+SOC DFPT electron–phonon coupling with its ground state, Boltzmann resistivity and Eliashberg equations (6 atoms, 486 k-points, 18-point q-mesh, 9,216-point fine k- and q-mesh): 81 min on 60 vCPUs (Intel Xeon).", "Together these used 81 vCPU-hours."]}}